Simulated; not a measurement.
{"series": "Loss of Cl from MCl3(NMe2) as a radical, in the gas", "what_changes": "the central atom, M", "about": "These values are gathered from the members' own records, and the series may have further members that aren't given here. A pair of members is compared in the methods that have both. The methods disagree on it if two put it in opposite orders, each by more than any stated margin, and it's otherwise too close to tell if one is within that margin. Signs are counted likewise. A percentage is null where the mean size is within the margin. Agreement between methods doesn't show that they're right.", "quantities": [{"quantity": "the reaction's enthalpy at 298 K, in kJ/mol", "methods_and_checks": [{"for": ["TiCl3(NMe2)", "ZrCl3(NMe2)", "HfCl3(NMe2)"], "about": "Single points, in Gaussian bases, on PBE0-D3(BJ) structures, with shared vibrational and spin–orbit terms. CCSD(T) is in a triple-zeta basis, with MP2's correction to quadruple zeta. A member may never have been made. The check that follows covers only the members that are marked as within it. On 30 measured transition metals' bond enthalpies (nearly all to F, Cl or methyl, and none of them to Zr or Hf), ωB97M-V is off by a mean of 18 kJ/mol (4.8%), and passes the marks that were set beforehand."}, {"for": ["SiCl3(NMe2)", "GeCl3(NMe2)", "SnCl3(NMe2)"], "about": "Single points, in Gaussian bases, on PBE0-D3(BJ) structures, with shared vibrational and spin–orbit terms. CCSD(T) is in a triple-zeta basis, with MP2's correction to quadruple zeta. A member may never have been made. The check that follows covers only the members that are marked as within it. On 36 measured main-group bond enthalpies (nearly all to H, halogens or alkyls, and none of them to Ga or In), ωB97M-V is off by a mean of 10 kJ/mol (3.1%), and passes the marks that were set beforehand."}], "members": [{"member": "TiCl3(NMe2)", "note": "It's within the check.", "ωB97M-V": 383.4, "PBE0-D3(BJ)": 396.1, "r²SCAN-D4": 426.4, "ωB97M(2)": 407.8, "CCSD(T)": 405.9}, {"member": "ZrCl3(NMe2)", "ωB97M-V": 487.5, "PBE0-D3(BJ)": 483.2, "r²SCAN-D4": 488.8, "ωB97M(2)": 486.2, "CCSD(T)": 481.4}, {"member": "HfCl3(NMe2)", "ωB97M-V": 513.9, "PBE0-D3(BJ)": 506.5, "r²SCAN-D4": 511.0, "ωB97M(2)": 511.5, "CCSD(T)": 509.3}, {"member": "SiCl3(NMe2)", "note": "It's within the check.", "ωB97M-V": 468.8, "PBE0-D3(BJ)": 449.3, "r²SCAN-D4": 446.2, "ωB97M(2)": 464.5, "CCSD(T)": 458.1}, {"member": "GeCl3(NMe2)", "note": "It's within the check.", "ωB97M-V": 368.8, "PBE0-D3(BJ)": 358.7, "r²SCAN-D4": 350.2, "ωB97M(2)": 375.1, "CCSD(T)": 372.4}, {"member": "SnCl3(NMe2)", "note": "It's within the check.", "ωB97M-V": 329.1, "PBE0-D3(BJ)": 316.9, "r²SCAN-D4": 307.8, "ωB97M(2)": 334.2, "CCSD(T)": 324.5}], "agreement": {"margin": 4.0, "all methods": {"on_each_member's_sign": {"agree": 6, "disagree": 0}, "on_each_pair's_order": {"agree": 15, "disagree": 0}}, "PBE0-D3(BJ) against ωB97M-V": {"on_each_member's_sign": {"agree": 6, "disagree": 0}, "on_each_pair's_order": {"agree": 15, "disagree": 0}, "mean_difference": -6.8, "mean_absolute_difference_as_percent_of_the_mean_size": 2.6, "mean_absolute_difference_in_changes_between_members_as_percent_of_their_mean_size": 13.7}, "r²SCAN-D4 against ωB97M-V": {"on_each_member's_sign": {"agree": 6, "disagree": 0}, "on_each_pair's_order": {"agree": 15, "disagree": 0}, "mean_difference": -3.52, "mean_absolute_difference_as_percent_of_the_mean_size": 4.3, "mean_absolute_difference_in_changes_between_members_as_percent_of_their_mean_size": 30.1}, "ωB97M(2) against ωB97M-V": {"on_each_member's_sign": {"agree": 6, "disagree": 0}, "on_each_pair's_order": {"agree": 15, "disagree": 0}, "mean_difference": 4.63, "mean_absolute_difference_as_percent_of_the_mean_size": 1.7, "mean_absolute_difference_in_changes_between_members_as_percent_of_their_mean_size": 12.9}, "CCSD(T) against ωB97M-V": {"on_each_member's_sign": {"agree": 6, "disagree": 0}, "on_each_pair's_order": {"agree": 15, "disagree": 0}, "mean_difference": 0.0167, "mean_absolute_difference_as_percent_of_the_mean_size": 2.0, "mean_absolute_difference_in_changes_between_members_as_percent_of_their_mean_size": 14.3}}}, {"quantity": "the length of the bond that breaks, in Å", "methods_and_checks": ["Relaxed in PBE0-D3(BJ), in the DFT code. On 33 measured gas-phase bond lengths, PBE0-D3(BJ) is off by a mean of 0.009 Å (0.5%), and passes the marks that were set beforehand."], "members": [{"member": "TiCl3(NMe2)", "PBE0-D3(BJ)": 2.204}, {"member": "ZrCl3(NMe2)", "PBE0-D3(BJ)": 2.353}, {"member": "HfCl3(NMe2)", "PBE0-D3(BJ)": 2.333}, {"member": "SiCl3(NMe2)", "PBE0-D3(BJ)": 2.049}, {"member": "GeCl3(NMe2)", "PBE0-D3(BJ)": 2.145}, {"member": "SnCl3(NMe2)", "PBE0-D3(BJ)": 2.319}]}]}